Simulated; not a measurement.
{"formula": "MgHg2CdS4", "space_group": "I-42m", "property": "surface energy and band edges", "of": {"face": "(1 0 2)", "termination": "MgHg2CdS4, with MgHg2CdS4 at 2.05 Å beneath it as cut"}, "method": {"name": "r²SCAN+rVV10 on a slab, with HSE06 for the band edges that are marked so", "program": "dft", "known_error": "In our tests on ten faces, ionisation energies were on average 0.4 eV off in HSE06 and 0.8 in r²SCAN, and up to 1.1 and 1.7 too low (MgO), and seven faces' affinities 0.3 and 0.4 eV off on average, and up to 0.9 and 1.2; the surface energy is untested."}, "notes": ["The cut breaks 4.2 Hg–S (2.55 Å), 2.1 Cd–S (2.53 Å) and 2.1 Mg–S (2.44 Å) bonds per nm², for the two new faces together.", "The slab is bare and stoichiometric. A learned potential (PET-OMat) chose its cut and starting positions, from which r²SCAN+rVV10 relaxed it, with its middle held. A reconstruction may have been missed.", "The values leave out spin–orbit coupling.", "The remaining notes are on the crystal's structure and ground state.", "Without spin–orbit coupling, a narrow gap in r²SCAN+rVV10 of a compound of Sb, Te, Hg or Tl can be too wide as well as too narrow."], "structure": {"cell": {"a": 5.839, "c": 11.551}, "sites": [["Mg", "2a", 0, 0, 0], ["Hg", "4d", 0, 0.5, 0.25], ["Cd", "2b", 0, 0, 0.5], ["S", "8i", 0.2431, 0.2431, 0.12]], "relaxed_in": "r²SCAN+rVV10", "starting_structure": "a calculated one from the Alexandria database", "slab": {"atoms": 64, "thickness_A": 16.4, "surface_cell": {"a": 5.84, "b": 16.43, "gamma": 90.0}}}, "values": {"surface_energy_J_per_m2": 0.52, "ionisation_energy_eV": 6.13, "electron_affinity_eV": 5.01, "ionisation_energy_hse06_eV": 6.48, "electron_affinity_hse06_eV": 4.75, "gap_at_face_eV": 1.12, "tensile_surface_stress_averaged_over_directions_N_per_m": 0.2, "outer_atoms_move_out_from_slab_middle_A": {"S": 0.17, "Cd": -0.49, "Hg": -0.47, "Mg": -0.42}}, "ground_state": {"method": "r²SCAN+rVV10", "program": "dft", "energy_above_hull_meV_per_atom": 42, "magnetic_order": "none"}, "run_times": {"this_property": ["The learned potential PET-OMat, first guess at the structure, which DFT may not use (8 atoms): 7 s on 4 vCPUs (AMD EPYC).", "The learned potential PET-OMat, screening and relaxations of candidate slabs, 3 runs (at most 128 atoms): from 40 s (1 face) to 2.5 min (13 faces) on 16 vCPUs, summing to 4.0 min.", "r²SCAN+rVV10 relaxation in a fixed cell, 2 runs (9 k-points, cell with vacuum): 38 s (32 atoms, 2 steps) and 50 s (24 atoms, 5 steps) on 4 vCPUs (Intel Xeon 6975P-C).", "r²SCAN+rVV10 single point, 5 runs: from 6 s (8 atoms, 54 k-points) to 45 s (24 atoms, 16 k-points, cell with vacuum) on 4 vCPUs, summing to 2.0 min.", "r²SCAN+rVV10 single point with band energies, 2 runs: 8 s (8 atoms, 32 k-points, bands at 1 k-point) and 4.2 min (32 atoms, 16 k-points, bands at 28 k-points, cell with vacuum) on 4 vCPUs (AMD EPYC).", "HSE06 single point, 4 runs: from 16 s (8 atoms, 75 k-points) to 89 s (40 atoms, 3 k-points, cell with vacuum) on 16 vCPUs (AMD EPYC), summing to 3.0 min.", "r²SCAN+rVV10 single point with band energies (8 atoms, 75 k-points, bands at 1 k-point): 9 s on 4 vCPUs (AMD EPYC).", "r²SCAN+rVV10 single point with band energies, 2 runs (cell with vacuum): 37 s (40 atoms, 9 k-points, bands at 13 k-points) and 1.8 min (64 atoms, 8 k-points, bands at 18 k-points) on 16 vCPUs (AMD EPYC).", "r²SCAN+rVV10 single point, 3 runs (24 atoms, cell with vacuum): from 17 s (4 k-points) to 23 s (9 k-points) on 4 vCPUs (AMD EPYC), summing to 58 s.", "r²SCAN+rVV10 single point, 5 runs (cell with vacuum): from 11 s (40 atoms, 3 k-points) to 46 s (64 atoms, 8 k-points) on 16 vCPUs (AMD EPYC), summing to 2.0 min.", "r²SCAN+rVV10 relaxation in a fixed cell, 4 runs (cell with vacuum): from 19 s (24 atoms, 9 k-points, 5 steps) to 36 s (64 atoms, 3 k-points, 5 steps) on 16 vCPUs (AMD EPYC), summing to 2.0 min.", "Together these used 4.2 vCPU-hours.", "These runs were for 3 cuts of its faces together."]}}